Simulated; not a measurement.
{"material": "amorphous SiO₂/largely crystalline HfO₂ with an oxide layer of 50% Li and 50% Ta", "family": "dipole layers between amorphous silica and largely crystalline hafnia", "design": {"dopant": "Li", "codopant": "Ta", "share": 50}, "added_cations_1e14_per_cm2": {"Li": 3.63, "Ta": 3.63}, "method": "Learned potentials made this structure. NEP89 quenched the two films, and PET-MAD relaxed them, and then, with every mass set to 25 u, melted the middle of the stack at 5000 K, held it at 3200 K for 4.5 ps, cooled it to 1400 K in 9 ps and then to 100 K, and relaxed it. r²SCAN at 500 eV (PAW, Γ point, dipole correction) then relaxed it for up to 12 steps, towards 0.12 eV/Å. Atoms tagged 0 stayed where the potentials put them, and those tagged 2 moved as one body. The undoped stacks' and crystalline oxides' values were calculated beforehand in the DFT code, with the same PAW files. A threshold shift is the vacuum step of a blank, which is the same stack with a layer of HfO₂, less this stack's.", "check_against_measurements": "This method missed its check: for six elements, differences between mean shifts were 0.32 V off, where 0.25 was allowed and predicting no change gives 0.44. That supports a large change's direction, and not its size. The other quantities are unchecked. No measured shift was compared for Li.", "limits": "There is no silicon channel, gate metal or fixed charge, and the layer was put at the interface by hand. The potentials have no explicit long-range electrostatics. PET-MAD's energies favour large dipoles more than r²SCAN's do, so it probably exaggerates differences between layers. The slab's free faces can set its gap. The melt's height is fixed by an assumed volume for each oxide, which the added thickness mostly repeats.", "note": "This is one small glass. Its step scatters from glass to glass by 0.6 to 1.2 V, depending on the layer, so only the mean of many is a prediction. A state's shares are as the DFT code divides it among the atoms, and another division would give other shares.", "zero_of_the_shifts": "The blank only adds HfO₂ to HfO₂, which should shift nothing, yet its vacuum step lies 0.26 ± 0.05 V from that of the stack with no layer, for an unknown cause. So the zero of these shifts is unsure by about that much, and those from the blank were mostly more negative than the measured ones.", "threshold_shift_of_all_cells_V": {"mean": -0.584, "standard_error": 0.069, "cells": 128, "mean_from_the_stack_with_no_layer": -0.319}, "r2SCAN": {"vacuum_step_hafnia_less_silica_eV": -0.784, "slab_gap_eV": 4.067, "highest_filled_state_shares": {"Si": 0.04, "O": 0.94, "Hf": 0.0, "Ta": 0.0, "Li": 0.01}, "lowest_empty_state_shares": {"Si": 0.01, "O": 0.34, "Hf": 0.09, "Ta": 0.56, "Li": 0.0}, "threshold_shift_V": -0.068, "largest_force_left_eV_per_angstrom": 0.087, "dopants": {"Li": {"effective_coordination_number": 3.28, "oxygen_bond_angstrom": 1.916, "share_of_its_oxygens_on_Si": 0.33, "share_of_its_oxygens_on_Hf": 0.58}, "Ta": {"effective_coordination_number": 4.49, "oxygen_bond_angstrom": 1.893, "share_of_its_oxygens_on_Si": 0.29, "share_of_its_oxygens_on_Hf": 0.59}}, "Si_O_Si_bridges": 43, "oxygens_on_one_Si": 10, "O_O_bonds": 0}, "structure_from_the_learned_potentials": {"cell_angstrom": [10.5, 10.5, 29.0], "elements": "Si O Si O O O O O O Si O O O O Si Si O Si O Si O O O O Si O Si Si O O Si O O Si Si Si O O O Si O Si O O O Si Si Si Si O O O O O O O O O O O Si Si O O Si O O Si O O O O O O O Hf Hf O O Hf O O O Hf O O Hf O Hf O O Hf O Hf O O Hf Hf O O Hf O O Hf O O O O Hf Hf Hf O O O O O Hf O Hf O O O O O O O O Hf Hf O O O Hf Hf Hf O O O O O O Hf Hf O O Ta O O O O Ta Li O Ta Li O O O O O O Ta Li Li", "tags": "00010100001101010001111001111001111101100101001000011001000111011110001111212111112121212121211111221211212122221112212222211211122122121222122211111111111111111111", "positions_angstrom": [[9.522, 5.212, 6.62], [1.116, 10.161, 7.831], [8.882, 2.516, 6.614], [1.365, 10.445, 12.202], [2.77, 6.05, 5.788], [8.62, 0.585, 10.915], [8.828, 3.955, 5.836], [6.67, 3.954, 9.186], [2.35, 8.626, 5.906], [1.227, 9.735, 6.241], [10.462, 8.33, 12.892], [0.333, 4.29, 12.014], [7.623, 1.512, 6.346], [4.376, 8.266, 10.301], [9.323, 7.994, 6.56], [3.46, 4.429, 9.329], [2.025, 3.406, 5.525], [4.542, 7.228, 9.071], [2.175, 1.933, 7.576], [1.72, 1.099, 11.114], [6.533, 10.026, 10.553], [0.64, 1.431, 9.894], [8.386, 3.561, 19.856], [5.944, 7.46, 8.252], [6.15, 8.318, 6.872], [2.479, 8.034, 12.114], [9.737, 5.28, 11.385], [10.031, 7.812, 9.67], [2.807, 0.553, 9.929], [8.635, 5.38, 7.988], [1.447, 2.0, 6.119], [7.28, 0.22, 13.13], [6.324, 2.042, 11.129], [9.738, 7.131, 13.752], [5.602, 2.898, 14.723], [1.874, 3.99, 11.672], [1.71, 0.561, 5.398], [4.316, 3.115, 9.744], [4.526, 9.71, 12.501], [3.375, 7.465, 6.356], [9.518, 6.581, 5.778], [7.118, 0.694, 11.61], [7.717, 8.217, 6.452], [4.372, 5.73, 9.645], [3.365, 7.484, 7.982], [2.111, 4.739, 6.502], [1.117, 8.836, 11.891], [8.258, 4.146, 8.963], [6.875, 0.624, 7.513], [3.033, 4.495, 7.797], [9.944, 7.774, 8.066], [1.571, 1.852, 15.514], [9.443, 3.069, 17.364], [5.924, 9.937, 6.965], [8.842, 2.826, 8.211], [8.601, 8.448, 10.106], [4.935, 7.755, 5.901], [0.576, 4.932, 7.0], [10.242, 9.147, 5.872], [0.665, 8.779, 10.32], [8.05, 9.932, 9.892], [5.849, 2.653, 9.675], [5.98, 1.523, 8.505], [10.308, 6.376, 10.327], [4.116, 8.271, 11.976], [8.764, 4.359, 10.481], [9.116, 6.068, 12.654], [1.67, 0.915, 8.728], [10.326, 1.927, 6.242], [8.086, 10.448, 8.358], [2.052, 4.269, 10.084], [8.436, 7.741, 14.527], [0.313, 6.487, 14.766], [5.775, 5.783, 15.114], [1.424, 4.707, 23.597], [1.634, 10.453, 18.117], [8.429, 6.152, 22.067], [2.136, 4.257, 17.46], [8.41, 6.491, 19.908], [10.214, 7.368, 19.277], [3.668, 9.387, 18.456], [1.552, 1.026, 19.88], [6.672, 2.316, 21.591], [9.94, 2.495, 19.467], [1.417, 2.264, 23.535], [4.839, 6.981, 12.593], [3.172, 3.56, 23.174], [1.522, 6.392, 19.981], [6.674, 3.566, 23.178], [0.275, 6.368, 17.666], [4.927, 9.958, 23.594], [2.972, 2.767, 19.602], [10.171, 7.559, 21.576], [3.076, 7.632, 19.447], [8.641, 0.89, 19.892], [1.222, 8.799, 19.131], [8.267, 0.011, 18.125], [5.07, 0.42, 18.207], [6.677, 10.286, 21.781], [8.43, 9.964, 23.592], [6.42, 3.046, 19.588], [3.177, 5.03, 21.782], [1.141, 3.554, 19.709], [6.821, 7.64, 19.349], [10.173, 10.286, 21.77], [4.841, 1.334, 19.972], [3.172, 2.309, 21.586], [4.905, 10.305, 16.273], [4.927, 0.901, 22.072], [10.177, 8.813, 23.16], [1.424, 0.898, 22.059], [10.166, 2.313, 21.58], [8.807, 8.655, 18.565], [4.601, 3.884, 19.613], [3.028, 7.023, 17.516], [8.425, 2.271, 23.543], [4.927, 6.149, 22.07], [8.368, 5.609, 16.096], [3.178, 8.812, 23.164], [6.687, 7.564, 21.585], [3.18, 7.558, 21.581], [3.179, 10.282, 21.773], [4.921, 4.71, 23.602], [5.777, 8.445, 14.958], [7.643, 10.467, 16.049], [1.426, 7.516, 23.53], [2.589, 4.546, 15.03], [3.783, 8.522, 16.287], [1.674, 6.07, 16.152], [8.436, 7.52, 23.542], [6.676, 5.037, 21.788], [3.133, 1.624, 17.838], [8.425, 0.905, 22.065], [1.426, 6.144, 22.063], [4.112, 5.593, 13.776], [4.92, 2.267, 23.548], [6.701, 4.392, 18.019], [4.932, 7.517, 23.54], [8.426, 4.715, 23.599], [10.176, 5.031, 21.778], [4.962, 6.923, 19.821], [6.682, 8.814, 23.17], [10.172, 3.56, 23.17], [1.428, 9.958, 23.585], [2.861, 4.961, 12.407], [6.324, 10.287, 14.764], [2.165, 9.621, 16.223], [6.502, 7.349, 17.378], [5.118, 3.854, 13.564], [2.137, 2.392, 11.962], [7.012, 6.98, 15.624], [1.991, 0.244, 14.593], [3.137, 7.104, 15.006], [7.908, 3.955, 16.75], [1.142, 5.055, 18.761], [6.462, 9.621, 18.89], [5.357, 1.36, 14.324], [6.73, 1.659, 18.069], [10.258, 0.615, 17.744], [7.155, 3.065, 15.257], [4.677, 3.048, 16.074], [2.789, 3.052, 16.21], [10.335, 1.783, 16.228], [4.594, 10.221, 10.531]]}, "structure_after_r2SCAN": {"cell_angstrom": [10.5, 10.5, 29.0], "elements": "Si O Si O O O O O O Si O O O O Si Si O Si O Si O O O O Si O Si Si O O Si O O Si Si Si O O O Si O Si O O O Si Si Si Si O O O O O O O O O O O Si Si O O Si O O Si O O O O O O O Hf Hf O O Hf O O O Hf O O Hf O Hf O O Hf O Hf O O Hf Hf O O Hf O O Hf O O O O Hf Hf Hf O O O O O Hf O Hf O O O O O O O O Hf Hf O O O Hf Hf Hf O O O O O O Hf Hf O O Ta O O O O Ta Li O Ta Li O O O O O O Ta Li Li", "tags": "00010100001101010001111001111001111101100101001000011001000111011110001111212111112121212121211111221211212122221112212222211211122122121222122211111111111111111111", "positions_angstrom": [[9.522, 5.212, 6.62], [1.116, 10.161, 7.831], [8.882, 2.516, 6.614], [1.254, 10.547, 12.195], [2.77, 6.05, 5.788], [8.599, 0.576, 10.916], [8.828, 3.955, 5.836], [6.67, 3.954, 9.186], [2.35, 8.626, 5.906], [1.227, 9.735, 6.241], [10.324, 8.435, 12.823], [0.26, 4.337, 12.02], [7.623, 1.512, 6.346], [4.337, 8.312, 10.256], [9.323, 7.994, 6.56], [3.438, 4.439, 9.332], [2.025, 3.406, 5.525], [4.542, 7.228, 9.071], [2.175, 1.933, 7.576], [1.688, 1.18, 11.11], [6.508, 10.044, 10.519], [0.629, 1.478, 9.866], [8.061, 3.91, 19.72], [5.944, 7.46, 8.252], [6.15, 8.318, 6.872], [2.409, 8.172, 12.084], [9.678, 5.332, 11.376], [10.004, 7.834, 9.667], [2.785, 0.587, 9.951], [8.635, 5.38, 7.988], [1.447, 2.0, 6.119], [7.2, 0.253, 13.102], [6.31, 2.064, 11.108], [9.51, 7.27, 13.663], [5.369, 3.064, 14.549], [1.801, 4.072, 11.646], [1.71, 0.561, 5.398], [4.298, 3.122, 9.73], [4.471, 9.845, 12.392], [3.375, 7.465, 6.356], [9.518, 6.581, 5.778], [7.086, 0.711, 11.584], [7.717, 8.217, 6.452], [4.353, 5.738, 9.66], [3.365, 7.484, 7.982], [2.111, 4.739, 6.502], [1.023, 8.933, 11.871], [8.258, 4.146, 8.963], [6.875, 0.624, 7.513], [3.033, 4.495, 7.797], [9.944, 7.774, 8.066], [1.235, 2.123, 15.393], [9.145, 3.34, 17.269], [5.924, 9.937, 6.965], [8.842, 2.826, 8.211], [8.556, 8.435, 10.091], [4.935, 7.755, 5.901], [0.576, 4.932, 7.0], [10.242, 9.147, 5.872], [0.605, 8.852, 10.293], [8.029, 9.929, 9.89], [5.832, 2.668, 9.66], [5.98, 1.523, 8.505], [10.309, 6.408, 10.331], [4.046, 8.393, 11.918], [8.747, 4.378, 10.474], [8.982, 6.149, 12.579], [1.67, 0.915, 8.728], [10.326, 1.927, 6.242], [8.086, 10.448, 8.358], [2.01, 4.272, 10.05], [8.169, 7.882, 14.356], [0.053, 6.65, 14.712], [5.475, 5.95, 15.148], [1.109, 5.054, 23.472], [1.318, 10.754, 18.005], [8.114, 6.5, 21.942], [1.895, 4.5, 17.361], [8.107, 6.811, 19.794], [9.914, 7.662, 19.155], [3.368, 9.7, 18.312], [1.241, 1.352, 19.744], [6.357, 2.664, 21.466], [9.619, 2.853, 19.357], [1.103, 2.611, 23.41], [4.757, 7.125, 12.579], [2.858, 3.907, 23.048], [1.223, 6.72, 19.864], [6.359, 3.914, 23.053], [0.008, 6.655, 17.558], [4.612, 10.305, 23.469], [2.655, 3.088, 19.468], [9.856, 7.906, 21.451], [2.774, 7.962, 19.329], [8.317, 1.244, 19.765], [0.916, 9.112, 19.012], [7.975, 0.319, 18.014], [4.768, 0.742, 18.038], [6.362, 10.634, 21.656], [8.115, 10.312, 23.467], [6.096, 3.352, 19.46], [2.862, 5.378, 21.657], [0.832, 3.887, 19.612], [6.536, 7.977, 19.242], [9.859, 10.633, 21.645], [4.541, 1.648, 19.817], [2.857, 2.657, 21.461], [4.597, 10.582, 16.103], [4.612, 1.248, 21.947], [9.862, 9.16, 23.035], [1.11, 1.245, 21.934], [9.851, 2.66, 21.455], [8.512, 8.989, 18.509], [4.284, 4.2, 19.522], [2.734, 7.316, 17.416], [8.11, 2.618, 23.418], [4.612, 6.496, 21.945], [8.088, 5.802, 16.004], [2.864, 9.159, 23.039], [6.372, 7.912, 21.46], [2.866, 7.905, 21.456], [2.864, 10.63, 21.648], [4.606, 5.057, 23.477], [5.496, 8.632, 14.896], [7.347, 10.685, 15.956], [1.112, 7.864, 23.404], [2.348, 4.777, 14.924], [3.459, 8.81, 16.171], [1.434, 6.297, 16.08], [8.122, 7.868, 23.417], [6.361, 5.384, 21.663], [2.828, 1.907, 17.706], [8.11, 1.252, 21.94], [1.111, 6.491, 21.938], [3.903, 5.798, 13.738], [4.605, 2.614, 23.422], [6.337, 4.678, 17.884], [4.617, 7.864, 23.415], [8.111, 5.062, 23.474], [9.861, 5.378, 21.653], [4.663, 7.268, 19.698], [6.367, 9.162, 23.045], [9.858, 3.908, 23.044], [1.113, 10.305, 23.459], [2.72, 5.149, 12.314], [6.062, 10.459, 14.649], [1.829, 9.878, 16.095], [6.33, 7.609, 17.282], [4.922, 4.085, 13.434], [2.094, 2.478, 11.961], [6.745, 7.172, 15.529], [1.494, 0.46, 14.509], [2.869, 7.343, 14.917], [7.569, 4.165, 16.665], [0.893, 5.37, 18.651], [6.143, 9.942, 18.735], [5.208, 1.544, 14.057], [6.432, 1.983, 17.905], [9.952, 0.874, 17.589], [6.89, 3.274, 15.136], [4.373, 3.13, 15.859], [2.498, 3.267, 16.086], [10.003, 2.09, 16.121], [4.571, 10.3, 10.464]]}, "run_times": ["melt and quench of 2 cells with the learned potential PET-MAD, 64 runs (164 atoms): 1,994 to 6,087 s each on 4 vCPUs (AMD EPYC, Intel Xeon).", "r²SCAN relaxation, 128 runs (164 atoms): 133 to 857 s each on 16 vCPUs (AMD EPYC, Intel Xeon).", "HSE06 single point, 4 runs (164 atoms): 592 to 781 s each on 16 vCPUs (AMD EPYC, Intel Xeon)."]}